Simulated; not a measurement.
{"formula": "Cu2NiGeTe4", "space_group": "I-42m", "property": "orbital make-up of the electronic states", "method": {"name": "r²SCAN+rVV10, with Löwdin's projections of the states", "program": "our DFT code", "known_error": "In our tests on 61 crystals, our DFT code and VASP agreed within 0.05 eV on a centre and 1 point on a share nine times in ten, but another choice of orbitals often changes a share by 10 to 60% of itself, and typically moves a centre by 0.1 eV, or by 0.3 for an early metal's d and 0.7 for a metal's p."}, "notes": ["Our DFT code projects the states on free atoms' orbitals, made orthogonal by Löwdin's method, and our own script averages over energy, so counts and shares are approximate.", "A shell's centre is the mean energy of the middle 80% of its filled states, over all its element's atoms, and its marks are the means around their 10% and 90% points. Its count includes its share of the bonds, so a formally empty shell has one too.", "Energies are from the Fermi level, and states are counted down to −12 eV, or −17 for Ge 4s, Ge 4p, Te 5s and Te 5p. A shell may have gaps between its marks, so its centre is a mean and needn't be a level. Weight in a distant band can pull a mark far out, and the centre too.", "Densities of states are of both spins, and are converged to about 5%, except beside narrow peaks and in dips. Those at the Fermi level are averaged over about 0.1 eV, so beside a steep edge they take in its tail.", "The rest of the states lies in shells that aren't named, such as most elements' outer s, or in no orbital, as between the atoms. Most metals' empty p shells aren't projected on, so their neighbours' counts and shares take in part of that weight.", "These states are calculated without spin–orbit coupling, which would split Te 5p."], "caution": "The crystal's structure or ground state is in some doubt; see the notes after the results.", "values": {"filled_shells": {"Cu 3d": {"electrons_per_atom": 9.8, "centre_eV": -2.75, "lower_mark_eV": -3.8, "upper_mark_eV": -1.6}, "Ni 3d": {"electrons_per_atom": 8.9, "centre_eV": -1.79, "lower_mark_eV": -3.5, "upper_mark_eV": -0.5}, "Ge 4s": {"electrons_per_atom": 1.5, "centre_eV": -9.21, "lower_mark_eV": -12.9, "upper_mark_eV": -4.4}, "Ge 4p": {"electrons_per_atom": 2.4, "centre_eV": null, "lower_mark_eV": null, "upper_mark_eV": -1.3}, "Te 5s": {"electrons_per_atom": 1.8, "centre_eV": -11.79, "lower_mark_eV": -12.8, "upper_mark_eV": -7.3}, "Te 5p": {"electrons_per_atom": 4.4, "centre_eV": -3.42, "lower_mark_eV": -5.6, "upper_mark_eV": -0.8}}, "states_at_the_fermi_level_per_eV_per_atom": 0.57, "mean_states_per_eV_per_atom_in_ranges_from_the_fermi_level": {"−1.5 to 0 eV": 0.75, "−0.3 to 0 eV": 0.55, "0 to 0.3 eV": 0.49, "0 to 1.5 eV": 0.31}, "shares_at_the_fermi_level_percent": {"Te 5p": 45, "Ni 3d": 34, "Cu 3d": 10, "Ge 4p": 3, "Te 5s": 2, "Ge 4s": 1, "the rest": 6}, "states_at_the_fermi_level_per_eV_per_atom_of_its_element": {"Cu 3d": 0.23, "Ni 3d": 1.52, "Ge 4s": 0.052, "Ge 4p": 0.14, "Te 5s": 0.018, "Te 5p": 0.51}}, "structure": {"cell": {"a": 5.91, "c": 11.618}, "sites": [["Cu", "4d", 0, 0.5, 0.25], ["Ni", "2a", 0, 0, 0], ["Ge", "2b", 0, 0, 0.5], ["Te", "8i", 0.237, 0.237, 0.1276]], "relaxed_in": "r²SCAN+rVV10", "starting_structure": "a calculated one from the Open Quantum Materials Database"}, "ground_state": {"method": "r²SCAN+rVV10", "program": "our DFT code", "energy_above_hull_meV_per_atom": 75, "magnetic_order": "antiferromagnetic", "kind_of_order_is_decided_in_this_method": false}, "notes_on_the_results": {"notes": ["Part of Ge 4p lies far down, among the s bands, which pull its lower mark down to −11.8 eV, and can pull its centre too, which comes out at −4.63 eV, so neither is given as a value.", "Within 1.5 eV of the Fermi level the density of states, per eV and atom and averaged over about 0.1 eV, is highest (1.17) at the lower end of that range. Within 1.5 eV of the Fermi level it is lowest (0.10) at +0.85 eV.", "The remaining notes are on the crystal's structure and ground state.", "The magnetic order is undecided, since the lowest states are too close to rank with confidence. DFT often gives a metal weak moments that the real one lacks, so this one's may not be real."]}, "run_times": {"this_property": ["Our DFT code, r²SCAN+rVV10 single point with density of states, 2 runs (16 atoms, 726-point k-mesh for the density of states, spin-polarised): 89 s (108 k-points) and 2.7 min (405 k-points) on 16 vCPUs (AMD EPYC)."]}}